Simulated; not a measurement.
{"formula": "Sc3Rh2Pd", "space_group": "P4/mmm", "property": "relaxed structure and formation energy", "method": {"name": "r²SCAN", "program": "dft", "known_error": "On alloys and other crystals with few anions or none in our tests, it missed measured formation enthalpies by 0.05 eV per atom and volumes by 1.5% on average. Its competing phases and elements may have used any of our builds. Put on one zero, their energies agreed within 0.13 meV per atom in nine of ten, but about one magnetic run in fifty ended in another state."}, "notes": ["A learned potential took the relaxation's first steps, and DFT finished it. No distortion of lower symmetry was looked for, except any that an order of spins or orbitals brings, so the crystal may be unstable against one.", "The hull is built from a list of measured and predicted phases of these elements, in the same method. Most of those were relaxed by a learned potential and then loosely by DFT, which in a few left the potential's cell as it was.", "In our tests the cohesive energies of 22 transition metals missed by 0.4 eV per atom on average, and a compound carries its elements' errors in proportion.", "The states at the Fermi level are averaged over about 0.1 eV.", "A label such as Sc1 counts that element's sites, in the structure's order.", "The formation energy is relative to hcp Sc (ferromagnetic in r²SCAN, unlike the real metal; the moments lower that metal by about 40 meV per Sc atom), fcc Rh and fcc Pd (ferromagnetic in r²SCAN, unlike the real metal; the moments lower that metal by about 10 meV per Pd atom).", "Our list of phases has no other structure of this formula, so none was compared."], "values": {"formation_energy_eV_per_atom": -1.013, "energy_above_hull_meV_per_atom": 6, "cohesive_energy_eV_per_atom": 5.52, "band_gap_eV": 0.0, "states_at_fermi_level_per_eV_per_atom": 0.41, "unenhanced_sommerfeld_coefficient_mJ_per_K2_per_mol_of_atoms": 0.96, "density_g_per_cm3": 7.28, "volume_Å3_per_atom": 16.99, "magnetic_order": "none", "dimensions_of_bonding": 3, "is_polar": false, "nearest_neighbours_Å": {"Sc–Rh": 2.77, "Sc–Pd": 2.84}, "neighbours": {"Sc1": "8 Rh at 2.80 Å and 6 Sc (4 at 3.20 and 2 at 3.26 Å)", "Sc2": "4 Rh at 2.77 Å, 4 Pd at 2.84 Å and 6 Sc (4 at 3.20, 1 at 3.26 and 1 at 3.45 Å)", "Rh": "8 Sc (4 at 2.77 and 4 at 2.80 Å) and 4 Rh at 3.20 Å", "Pd": "8 Sc at 2.84 Å and 4 Pd at 3.20 Å"}, "shortest_distances_of_other_pairs_Å": {"Rh–Pd": 3.34}, "lowest_mixture_of_other_formulas": [{"formula": "ScRh", "space_group": "Pm-3m", "share_of_atoms": 0.667, "formation_energy_eV_per_atom": -1.075, "structure_is_from": "the Materials Project"}, {"formula": "ScPd", "space_group": "Pm-3m", "share_of_atoms": 0.333, "formation_energy_eV_per_atom": -0.908, "structure_is_from": "the Materials Project"}], "energy_above_that_mixture_meV_per_atom": 6}, "structure": {"cell": {"a": 3.197, "c": 9.973}, "sites": [["Sc", "1a", 0, 0, 0], ["Sc", "2g", 0, 0, 0.3269], ["Rh", "2h", 0.5, 0.5, 0.1655], ["Pd", "1d", 0.5, 0.5, 0.5]], "relaxed_in": "r²SCAN", "before_relaxation": {"source": "a calculated one from the Alexandria database", "space_group": "P4/mmm", "cell": {"a": 3.284, "c": 9.602}, "sites": [["Sc", "1a", 0, 0, 0], ["Sc", "2g", 0, 0, 0.3267], ["Rh", "2h", 0.5, 0.5, 0.1671], ["Pd", "1d", 0.5, 0.5, 0.5]]}}, "notes_on_the_results": {"notes": ["The relaxed crystal is itself among the listed phases, one from Alexandria.", "No lower state came from starting with parallel or opposed spins."]}, "run_times": {"relaxation_and_ground_state": ["The learned potential PET-MAD, first guess at the structure, which DFT may not use (6 atoms): 14 s on 4 vCPUs (AMD EPYC).", "r²SCAN single point, 13 runs: from 7 s (6 atoms, 324 k-points, light settings) to 31 s (12 atoms, 192 k-points, spin-polarised, light settings) on 4 vCPUs (AMD EPYC), summing to 3.2 min.", "r²SCAN relaxation (6 atoms, 384 k-points, 8 steps): 17 s on 4 vCPUs (AMD EPYC).", "r²SCAN relaxation (6 atoms, 864 k-points, 5 steps): 7 s on 16 vCPUs (AMD EPYC).", "r²SCAN single point with band energies (6 atoms, 432 k-points, bands at 207 k-points): 17 s on 4 vCPUs (AMD EPYC).", "Together these used 18 vCPU-minutes."]}}